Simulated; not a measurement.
{"formula": "CdZnTeSe", "space_group": "R3m", "property": "surface energy and band edges", "of": {"face": "(0 1 -1 8)", "terminations": ["ZnTe, with CdSe at 0.15 Å beneath it as cut", "CdSe, with ZnTe at 0.15 Å beneath it as cut"]}, "method": {"name": "r²SCAN+rVV10 on a slab, with HSE06 for the band edges that are marked so", "program": "dft", "known_error": "In our tests on ten faces, ionisation energies were on average 0.4 eV off in HSE06 and 0.8 in r²SCAN, and up to 1.1 and 1.7 too low (MgO), and seven faces' affinities 0.3 and 0.4 eV off on average, and up to 0.9 and 1.2; the surface energy is untested."}, "notes": ["The cut breaks 1.9 Cd–Se (2.65 Å), 1.9 Cd–Te (2.81 Å), 1.9 Zn–Se (2.44 Å) and 1.9 Zn–Te (2.64 Å) bonds per nm², for the two new faces together.", "The slab's two sides differ, so its energy and stress are their means, and any pair of numbers is in the order of the terminations.", "The slab is bare and stoichiometric. A learned potential (PET-OMat) chose its cut and starting positions, from which r²SCAN+rVV10 relaxed it, with its middle held. A reconstruction may have been missed.", "The remaining notes are on the crystal's structure and ground state.", "Without spin–orbit coupling, a narrow gap in r²SCAN+rVV10 of a compound of Sb, Te, Hg or Tl can be too wide as well as too narrow.", "With spin–orbit coupling a gap in r²SCAN+rVV10 is usually too narrow, so it needn't be nearer the real one than the gap without."], "values": {"mean_surface_energy_J_per_m2": 0.46, "ionisation_energy_eV": [5.49, 5.7], "electron_affinity_eV": [4.32, 4.52], "ionisation_energy_hse06_eV": [5.75, 5.97], "electron_affinity_hse06_eV": [4.1, 4.32], "mean_tensile_surface_stress_averaged_over_directions_N_per_m": 0.3, "outer_atoms_move_out_from_slab_middle_A": [{"Te": 0.2, "Zn": -0.56}, {"Cd": -0.53, "Se": 0.19}]}, "structure": {"cell": {"a": 4.308, "c": 21.078}, "sites": [["Cd", "3a", 0, 0, 0], ["Zn", "3a", 0, 0, 0.4918], ["Te", "3a", 0, 0, 0.8666], ["Se", "3a", 0, 0, 0.3761]], "relaxed_in": "r²SCAN+rVV10", "starting_structure": "a calculated one from the Alexandria database", "slab": {"atoms": 40, "thickness_A": 21.5, "surface_cell": {"a": 4.31, "b": 12.18, "gamma": 90.0}}}, "ground_state": {"method": "r²SCAN+rVV10", "program": "dft", "energy_above_hull_meV_per_atom": 32, "magnetic_order": "none"}, "notes_on_the_results": {"notes": ["The values leave out spin–orbit coupling, which takes the crystal's gap from 1.18 to 0.94 eV, and can move both band edges.", "Another cut of this face gives 0.52 J/m², as the mean of its two sides."]}, "run_times": {"this_property": ["The learned potential PET-OMat, first guess at the structure, which DFT may not use (4 atoms): 16 s on 4 vCPUs (AMD EPYC).", "The learned potential PET-OMat, screening and relaxations of candidate slabs, 4 runs (at most 128 atoms): from 52 s (1 face) to 2.7 min (12 faces) on 16 vCPUs (AMD EPYC), summing to 5.6 min.", "r²SCAN+rVV10 relaxation in a fixed cell, 6 runs (cell with vacuum): from 32 s (28 atoms, 9 k-points, 4 steps) to 4.1 min (80 atoms, 6 k-points, 7 steps) on 16 vCPUs (AMD EPYC), summing to 9.6 min.", "r²SCAN+rVV10 single point, 18 runs: from 23 s (28 atoms, 10 k-points, cell with vacuum) to 5.0 min (80 atoms, 14 k-points, cell with vacuum) on 16 vCPUs (AMD EPYC), summing to 32 min.", "r²SCAN+rVV10 single point, 9 runs: from 13 s (4 atoms, 108 k-points) to 2.9 min (4 atoms, 1,872 k-points) on 4 vCPUs (AMD EPYC), summing to 8.2 min.", "r²SCAN+rVV10 single point with band energies, 3 runs (cell with vacuum): from 1.7 min (40 atoms, 10 k-points, bands at 21 k-points) to 7.3 min (80 atoms, 14 k-points, bands at 15 k-points) on 16 vCPUs (AMD EPYC), summing to 11 min.", "r²SCAN+rVV10 single point with band energies, 2 runs (4 atoms, bands at 1 k-point): 9 s (64 k-points) and 12 s (196 k-points) on 4 vCPUs (AMD EPYC).", "HSE06 single point (4 atoms, 196 k-points): 17 s on 16 vCPUs (AMD EPYC).", "HSE06 single point, 2 runs (28 atoms, cell with vacuum): 8.3 min (4 k-points) and 10 min (3 k-points) on 16 vCPUs (AMD EPYC).", "HSE06 single point (56 atoms, 4 k-points, cell with vacuum): 46 min on 32 vCPUs (AMD EPYC).", "Together these used 46 vCPU-hours.", "These runs were for 7 cuts of its faces together."]}}